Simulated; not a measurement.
{"formula": "SrMgZnF6", "space_group": "P-31c", "property": "effective masses", "method": {"name": "r²SCAN without spin–orbit coupling or phonons, as the bare bands' conductivity masses, averaged over each edge's carriers at 300 K", "program": "The DFT code and BoltzTraP2 26.3.1", "known_error": "We have no test on bands as narrow as its holes', whose masses depend strongly on the functional, and whose real carriers often hop as small polarons, while in our tests the electrons' masses of 12 semiconductors were 8% off HSE06's."}, "notes": ["A carrier's mass is the harmonic mean over directions.", "The distance to the next band is the least at one k-point, among the states within 0.1 eV of the edge.", "The remaining notes are on the crystal's structure and ground state.", "The gap of a halide in r²SCAN is typically 25 to 35% too narrow, by our tests."], "structure": {"cell": {"a": 5.268, "c": 10.397}, "sites": [["Sr", "2b", 0, 0, 0], ["Mg", "2c", "1/3", "2/3", 0.25], ["Zn", "2d", "2/3", "1/3", 0.25], ["F", "12i", 0.0065, 0.3696, 0.1439]], "relaxed_in": "r²SCAN", "starting_structure": "a calculated one from the Alexandria database"}, "values": {"electron_mass_mₑ": 0.56, "electron_masses_by_direction_mₑ": {"in the ab plane": 0.55, "along c": 0.58}, "electron_density_of_states_mass_mₑ": 0.55, "effective_density_of_conduction_states_at_300_K_per_cm3": 1e+19, "conduction_bottom_at": "Γ", "distance_to_the_next_conduction_band_eV": 1.2, "hole_mass_mₑ": 18, "hole_masses_by_direction_mₑ": {"in the ab plane": 16, "along c": 22}, "hole_density_of_states_mass_mₑ": 22, "effective_density_of_valence_states_at_300_K_per_cm3": 2.5e+21, "valence_top_at": "Γ", "distance_to_the_next_valence_band_eV": 0.0}, "ground_state": {"method": "r²SCAN", "program": "dft", "energy_above_hull_meV_per_atom": 17, "magnetic_order": "none"}, "notes_on_the_results": {"notes": ["Two bands meet at the valence top."]}, "run_times": {"this_property": ["r²SCAN single point with band energies (18 atoms, 48 k-points, bands at 35 k-points): 12 s on 4 vCPUs (AMD EPYC).", "r²SCAN single point with band energies, 4 runs (18 atoms, 48 k-points): from 6 s (bands at 49 k-points) to 20 s (bands at 320 k-points) on 16 vCPUs (AMD EPYC), summing to 48 s.", "BoltzTraP2, band interpolation and Boltzmann transport (18 atoms, 5 bands, 160 irreducible k-points): 6 s on 4 vCPUs (AMD EPYC).", "Together these used 14 vCPU-minutes."]}}